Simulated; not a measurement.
{"formula": "NiPt4Zn5", "space_group": "P4/mmm", "property": "Bader charges", "method": {"name": "r²SCAN, with Bader's analysis of the density", "program": "our DFT code", "known_error": "In our tests on over 100 crystals, our DFT code's and VASP's mean charges of an element differed by 0.01 e in the median, and by about 0.3 e at most, in perchlorates, where our DFT code's match a calculation with all the electrons."}, "notes": ["Sites are numbered by element in the order of the structure's list, and are given only where an element's atoms differ by 0.05 e or more.", "A Bader charge is not an oxidation state: in a salt it's usually smaller, and in an alloy it also counts how the atoms share the space.", "Our own script averages the atoms' charges, and gives any maximum of the density on a bond between two like atoms of a non-metal or metalloid to those atoms.", "Electrons between the atoms, as in an electride, count as an atom's unless the density has a maximum there.", "The values leave out spin–orbit coupling."], "structure": {"cell": {"a": 2.84, "c": 16.915}, "sites": [["Ni", "1a", 0, 0, 0], ["Pt", "2g", 0, 0, 0.1893], ["Pt", "2g", 0, 0, 0.3966], ["Zn", "1d", 0.5, 0.5, 0.5], ["Zn", "2h", 0.5, 0.5, 0.0874], ["Zn", "2h", 0.5, 0.5, 0.2932]], "relaxed_in": "r²SCAN", "starting_structure": "a calculated one from the Alexandria database"}, "values": {"mean_charges_e": {"Ni": -0.23, "Pt": -0.67, "Zn": 0.58}, "charges_of_unlike_sites_e": {"Zn1": 0.67, "Zn2": 0.45, "Zn3": 0.67}, "mean_basin_volumes_Å3": {"Ni": 12.4, "Pt": 18.1, "Zn": 10.3}}, "ground_state": {"method": "r²SCAN", "program": "our DFT code", "energy_above_hull_meV_per_atom": 14, "magnetic_order": "none"}, "run_times": {"this_property": ["Our DFT code, r²SCAN single point with Bader charges (10 atoms, 576 k-points): 32 s on 4 vCPUs (AMD EPYC)."]}}